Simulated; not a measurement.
{"formula": "YCo4P2", "space_group": "P4_2/mnm", "property": "relaxed structure and formation energy", "method": {"name": "r²SCAN", "program": "dft", "known_error": "On magnetic metals in our tests, it missed measured formation enthalpies by 0.08 eV per atom and volumes by 2% on average. Its competing phases and elements may have used any of our builds. Put on one zero, their energies agreed within 0.13 meV per atom in nine of ten, but about one magnetic run in fifty ended in another state."}, "notes": ["A learned potential took the relaxation's first steps, and DFT finished it. No distortion of lower symmetry was looked for, except any that an order of spins or orbitals brings, so the crystal may be unstable against one.", "The hull is built from a list of measured and predicted phases of these elements, in the same method. Most of those were relaxed by a learned potential and then loosely by DFT, which in a few left the potential's cell as it was.", "In our tests the cohesive energies of 22 transition metals missed by 0.4 eV per atom on average, and a compound carries its elements' errors in proportion.", "The states at the Fermi level are averaged over about 0.1 eV.", "The formation energy is relative to hcp Y (ferromagnetic in r²SCAN, unlike the real metal; the moments lower that metal by about 40 meV per Y atom), ferromagnetic fcc Co (lower in r²SCAN than its usual form) and black P (measured enthalpies usually start from red P or else from white P, which lies higher).", "Our list of phases has no other structure of this formula, so none was compared.", "r²SCAN puts the magnetic metals Cr, Fe and Co too low in energy beside many of their compounds, so one that has been made can seem unstable, most of all where that element is among its competing phases. In our tests, the formation energies of CoSb, Co₂P, Zr₂Co, HfCo₂, FeGe, FeSi and Cr₃Si lay about 0.1 to 0.2 eV per atom above measured ones, but those of Pt's alloys with Cr or Fe (CrPt₃, FePt, FePt₃ and Fe₃Pt) lay about as far below.", "r²SCAN can give a metal moments that are too large, or that the real one lacks, and can choose the wrong order."], "caution": "Some of these results are doubtful; see the notes after them.", "values": {"formation_energy_eV_per_atom": -0.691, "energy_above_hull_meV_per_atom": 73, "cohesive_energy_eV_per_atom": 4.95, "band_gap_eV": 0.0, "states_at_fermi_level_per_eV_per_atom": 0.52, "unenhanced_sommerfeld_coefficient_mJ_per_K2_per_mol_of_atoms": 1.22, "density_g_per_cm3": 7.12, "volume_Å3_per_atom": 12.88, "magnetic_order": "ferromagnetic", "kind_of_order_is_decided_in_this_method": false, "net_moment_μB_per_formula_unit": 5.59, "dimensions_of_bonding": 3, "is_polar": false, "nearest_neighbours_Å": {"Co–P": 2.3, "Y–P": 2.8}, "neighbours": {"Y": "6 P (2 at 2.80 and 4 at 2.84 Å), 12 Co (8 at 3.08 and 4 at 3.14 Å) and 2 Y at 3.64 Å [YP₆ octahedron, angles 80 to 100°]", "Co": "3 P (1 at 2.30 and 2 at 2.33 Å), 6 Co (1 at 2.51, 4 at 2.54 and 1 at 2.58 Å) and 3 Y (2 at 3.08 and 1 at 3.14 Å)", "P": "6 Co (2 at 2.30 and 4 at 2.33 Å) and 3 Y (1 at 2.80 and 2 at 2.84 Å)"}, "lowest_mixture_of_other_formulas": [{"formula": "YCo5P3", "space_group": "Pnma", "share_of_atoms": 0.643, "formation_energy_eV_per_atom": -0.772, "structure_is_from": "the Materials Project"}, {"formula": "Co", "share_of_atoms": 0.214}, {"formula": "YP", "space_group": "Fm-3m", "share_of_atoms": 0.143, "formation_energy_eV_per_atom": -1.872, "structure_is_from": "the Materials Project"}], "energy_above_that_mixture_meV_per_atom": 73}, "structure": {"cell": {"a": 7.038, "c": 3.639}, "sites": [["Y", "2a", 0, 0, 0], ["Co", "8i", 0.1577, 0.5832, 0], ["P", "4f", 0.2812, 0.2812, 0]], "relaxed_in": "r²SCAN", "before_relaxation": {"source": "a calculated one from the Alexandria database", "space_group": "P4_2/mnm", "cell": {"a": 7.068, "c": 3.542}, "sites": [["Y", "2a", 0, 0, 0], ["Co", "8i", 0.1606, 0.58, 0], ["P", "4f", 0.2756, 0.2756, 0]]}}, "notes_on_the_results": {"notes": ["Through its 6 P, Y shares edges with 2 Y and 12 Co, and corners with 8 Y (Y–P–Y 140°) and 12 Co. Through its 3 P, Co shares edges with 3 Y and 1 Co, and corners with 3 Y and 13 Co (Co–P–Co 67 to 146°).", "The relaxed crystal is itself among the listed phases, one built by analogy with a form of YNi₄P₂.", "The magnetic order is undecided, since the lowest states are too close to rank with confidence."]}, "run_times": {"relaxation_and_ground_state": ["The learned potential PET-OMat, first guess at the structure, which DFT may not use (14 atoms): 8 s on 4 vCPUs (AMD EPYC).", "r²SCAN single point, 5 runs (14 atoms): from 16 s (252 k-points, light settings) to 39 s (320 k-points, spin-polarised, light settings) on 4 vCPUs (Intel Xeon), summing to 2.5 min.", "r²SCAN single point, 17 runs (spin-polarised): from 8 s to 55 s (both of those: 14 atoms, 252 k-points, light settings) on 16 vCPUs (Intel Xeon), summing to 10 min.", "r²SCAN relaxation, 3 runs (14 atoms, 216 k-points, spin-polarised, 6 steps): 28 to 95 s each on 16 vCPUs (Intel Xeon), summing to 2.8 min.", "r²SCAN single point (14 atoms, 252 k-points, spin-polarised, light settings): 3.8 min on 16 vCPUs (Intel Xeon).", "r²SCAN single point with band energies (14 atoms, 450 k-points, bands at 138 k-points, spin-polarised): 27 s on 16 vCPUs (Intel Xeon).", "Together these used 4.8 vCPU-hours."]}}